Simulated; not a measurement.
{"formula": "Hf2FeCo3", "space_group": "R-3m", "property": "relaxed structure and formation energy", "method": {"name": "r²SCAN", "program": "dft", "known_error": "On magnetic metals in our tests, it missed measured formation enthalpies by 0.08 eV per atom and volumes by 2% on average. Its competing phases and elements may have used any of our builds. Put on one zero, their energies agreed within 0.13 meV per atom in nine of ten, but about one magnetic run in fifty ended in another state."}, "notes": ["A learned potential took the relaxation's first steps, and DFT finished it. No distortion of lower symmetry was looked for, except any that an order of spins or orbitals brings, so the crystal may be unstable against one.", "The values with spin–orbit coupling rest on a further run, with no atom moved and the spins started along c. All the others leave it out.", "The hull is built from a list of measured and predicted phases of these elements, in the same method. Most of those were relaxed by a learned potential and then loosely by DFT, which in a few left the potential's cell as it was.", "In our tests the cohesive energies of 22 transition metals missed by 0.4 eV per atom on average, and a compound carries its elements' errors in proportion.", "The states at the Fermi level are averaged over about 0.1 eV.", "The formation energy is relative to hcp Hf, ferromagnetic bcc Fe and ferromagnetic fcc Co (lower in r²SCAN than its usual form).", "Our list of phases has no other structure of this formula, so none was compared.", "r²SCAN puts the magnetic metals Cr, Fe and Co too low in energy beside many of their compounds, so one that has been made can seem unstable, most of all where that element is among its competing phases. In our tests, the formation energies of CoSb, Co₂P, Zr₂Co, HfCo₂, FeGe, FeSi and Cr₃Si lay about 0.1 to 0.2 eV per atom above measured ones, but those of Pt's alloys with Cr or Fe (CrPt₃, FePt, FePt₃ and Fe₃Pt) lay about as far below.", "r²SCAN can give a metal moments that are too large, or that the real one lacks, and can choose the wrong order."], "values": {"formation_energy_eV_per_atom": -0.277, "energy_above_hull_meV_per_atom": 71, "cohesive_energy_eV_per_atom": 5.54, "band_gap_eV": 0.0, "states_at_fermi_level_per_eV_per_atom": 0.61, "unenhanced_sommerfeld_coefficient_mJ_per_K2_per_mol_of_atoms": 1.45, "density_g_per_cm3": 11.75, "volume_Å3_per_atom": 13.89, "magnetic_order": "ferromagnetic", "kind_of_order_is_decided_in_this_method": true, "net_moment_μB_per_formula_unit": 5.22, "formation_energy_with_spin_orbit_eV_per_atom": -0.282, "band_gap_with_spin_orbit_eV": 0.0, "states_at_fermi_level_with_spin_orbit_per_eV_per_atom": 0.61, "dimensions_of_bonding": 3, "is_polar": false, "nearest_neighbours_Å": {"Fe–Co": 2.43, "Hf–Co": 2.82}, "neighbours": {"Hf": "9 Co (3 at 2.82 and 6 at 2.89 Å), 3 Fe at 2.90 Å and 4 Hf (1 at 2.98 and 3 at 3.01 Å)", "Fe": "6 Co at 2.43 Å and 6 Hf at 2.90 Å [icosahedron]", "Co": "2 Fe at 2.43 Å, 4 Co at 2.48 Å and 6 Hf (2 at 2.82 and 4 at 2.89 Å) [icosahedron]"}, "lowest_mixture_of_other_formulas": [{"formula": "HfCo", "space_group": "Pm-3m", "share_of_atoms": 0.667, "formation_energy_eV_per_atom": -0.412, "structure_is_from": "the Materials Project"}, {"formula": "FeCo", "space_group": "Pm-3m", "share_of_atoms": 0.333, "formation_energy_eV_per_atom": -0.219, "structure_is_from": "the Materials Project"}], "energy_above_that_mixture_meV_per_atom": 71}, "structure": {"cell": {"a": 4.953, "c": 11.766}, "sites": [["Hf", "6c", 0, 0, 0.3735], ["Fe", "3a", 0, 0, 0], ["Co", "9d", 0.5, 0, 0.5]], "relaxed_in": "r²SCAN", "before_relaxation": {"source": "a calculated one from the Alexandria database", "space_group": "R-3m", "cell": {"a": 4.943, "c": 11.68}, "sites": [["Hf", "6c", 0, 0, 0.3732], ["Fe", "3a", 0, 0, 0], ["Co", "9d", 0.5, 0, 0.5]]}}, "notes_on_the_results": {"notes": ["The relaxed crystal is itself among the listed phases, one built by analogy with a form of Zr₂FeCo₃."]}, "run_times": {"relaxation_and_ground_state": ["The learned potential PET-OMat, first guess at the structure, which DFT may not use (6 atoms): 12 s on 4 vCPUs (AMD EPYC).", "r²SCAN single point, 2 runs (6 atoms, spin-polarised): 15 s (5×5×5 k-mesh) and 34 s (8×8×8 k-mesh, light settings) on 4 vCPUs (AMD EPYC).", "r²SCAN relaxation, 3 runs (spin-polarised, 6 steps): from 13 s (6 atoms, 8×8×8 k-mesh) to 42 s (12 atoms, 240 k-points) on 16 vCPUs (AMD EPYC), summing to 95 s.", "r²SCAN single point, 7 runs: from 11 s (6 atoms, 8×8×8 k-mesh, light settings) to 42 s (12 atoms, 256 k-points, spin-polarised, light settings) on 4 vCPUs (AMD EPYC), summing to 3.2 min.", "r²SCAN single point, 6 runs (12 atoms, spin-polarised): from 28 s to 61 s (both of those: 256 k-points, light settings) on 16 vCPUs (AMD EPYC), summing to 4.0 min.", "r²SCAN single point with band energies (6 atoms, 10×10×10 k-mesh, bands at 278 k-points, spin-polarised): 17 s on 16 vCPUs (AMD EPYC).", "r²SCAN single point with density of states (6 atoms, 6×6×6 k-mesh, 12×12×12 k-mesh for the density of states, spin-polarised): 29 s on 4 vCPUs (AMD EPYC).", "r²SCAN+SOC single point with density of states (6 atoms, 6×6×6 k-mesh, 12×12×12 k-mesh for the density of states): 27 s on 16 vCPUs (AMD EPYC).", "Together these used 2.0 vCPU-hours."]}}